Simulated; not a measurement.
{"title": "PH₂* → PH* + H*, at the two atoms of one dimer (Si–PH₂ and Ge–H) on Si(001)-2×1", "sort": "decomposition of an adsorbed fragment", "process": "epitaxy on Si from the vapour, or its doping, pretreatment or contamination", "equation": "PH₂* → PH* + H*", "surface": "Si(001)-2×1: rows of dimers, eight to a cell. It is clean but for the reacting site. The site is the two atoms of one dimer (Si and Ge), of which the first bears PH₂ and the second H. In the equation, * marks a group on the surface.", "series": [{"series": "decomposition of an adsorbed fragment, as the site's atoms change (reaction: PH₂* → PH* + H*; crystal: Si; face: (001)-2×1; cover of the other sites: none; site: the two atoms of one dimer; other atom's group: H)", "what_changes": "the site's atoms", "here": "at the two atoms of one dimer (Si–PH₂ and Ge–H)"}, {"series": "decomposition of an adsorbed fragment, as the reaction changes (crystal: Si; face: (001)-2×1; cover of the other sites: none; site: the two atoms of one dimer; site's atoms: Si and Ge; other atom's group: H)", "what_changes": "the reaction", "here": "PH₂* → PH* + H*, at the two atoms of one dimer (Si–PH₂ and Ge–H)"}], "method": {"slab": "The slab has 7 atomic layers, and was built at the bulk's r²SCAN+rVV10 lattice constants. Its lowest two layers are held, as is the underside's ending of H. The top's reconstruction and cover were chosen, and weren't tested against others. For this record DFT relaxed all but the 64 held atoms of the slab's 148 (GeSi₁₁₁PH₃₅), in a periodic cell of 15.37 by 15.37 Å at 90° (2.36 nm²) that is 25 Å high.", "dft": "Plane-wave PAW DFT in our DFT code, with a cutoff of 510 eV (around which the plane waves fade out), the single k-point (0.25, 0.25), Gaussian smearing of 0.02 eV and a dipole correction. Structures were converged on r²SCAN+rVV10's own forces, to 0.03 eV/Å unless a doubt says otherwise, by our optimiser, in which a learned potential only chooses the next point. Each energy is then a single point with a search for lower electronic states, magnetic ones included. The values in HSE06-D3(BJ), rev-vdW-DF2 and RPBE are such single points on r²SCAN+rVV10's structures, and not those methods' own minima or saddles. RPBE has no dispersion term, so can put a state that dispersion binds, as it does a large adsorbed molecule, far too high.", "search": "Paths were searched with the potential PET-MAD (PET-MAD-S 1.6, learned from r²SCAN without spin), with D3(BJ) added. From 16 choices of reacting atoms it relaxed 107 poses with the bonds half made, tried to climb from 16 of them to saddles, and drove the bonds from 10 other starts, and found 13 paths, repeats included. The choices were of these sorts: the group's H moves to a surface Si atom that is two bonds from its site, and its P atom bonds to a surface Ge atom that is bonded to its site; the group's H moves to a surface Si atom that is two bonds from its site, and its P atom bonds to a surface Si atom that is two bonds from its site; the group's H moves to a surface Si atom that is two bonds from its site, and its P atom bonds to a surface Si atom that is three or more bonds from its site; the group's H moves to a surface Si atom that is three or more bonds from its site, and its P atom bonds to a surface Ge atom that is bonded to its site; the group's H moves to a surface Si atom that is three or more bonds from its site, and its P atom bonds to a surface Si atom that is two bonds from its site; the group's H moves to a surface Si atom that is three or more bonds from its site, and its P atom bonds to a surface Si atom that is three or more bonds from its site. 3 of the lowest paths were then tried in DFT. The record gives one that runs downhill from the gas if there is one, and otherwise the lowest, preferring those without side reactions. Each saddle has a negative curvature in DFT, and was followed down on both sides. A lower path, or another reaction altogether, may exist.", "zero_point_terms": "They are harmonic, from the vibrations of 12 atoms at and around the reacting bonds, with all the others held. Each is for r²SCAN+rVV10's own states, and needn't suit a method whose value is between others.", "warnings": "The optimiser's points go through the program's interface for dynamics, which can warn of a trajectory's energy whenever the search jumps to an unrelated structure. A real change of electronic state at a given structure shows against its single point, and is then listed as a doubt."}, "known_errors": ["This sort of step missed our check against measurements. Against a barrier that we estimated from the measured lifetime of SiH₃ on Si(001) and an assumed prefactor, with zero-point terms added and the lowest of our mechanisms, r²SCAN+rVV10 was 0.34 eV too low (36% of its size). On the same structures the error was 0.34 eV (37%) in HSE06-D3(BJ), 0.53 eV (56%) in rev-vdW-DF2, 0.40 eV (43%) in RPBE.", "In 94 random steps of this kind, a second search with two to four times the tries found a path more than 0.1 eV lower, or one with no barrier, in 6, where barriers averaged 1.0 eV. Six slower ones hadn't ended, and neither search can find a mechanism that wasn't among its routes.", "On our structures, mostly of non-metals, VASP's single points repeated 133 of r²SCAN+rVV10's barriers to 0.008 eV on average (1% of their mean size), and 159 reaction energies to 0.012 eV (1%). A finer k-mesh moved such values by under 0.01 eV on average (under 1%), and by 0.17 eV at most.", "Energies are electronic ones, extrapolated to no smearing, with no zero-point, thermal or entropy terms and no spin–orbit coupling. They hold for this slab and coverage, and the slab's size wasn't varied for this case."], "doubts": ["Some of these results are doubtful; see the notes after them."], "reacting_bonds": {"site_and_mechanism": "the group's H moves to a surface Si atom that is two bonds from its site, and its P atom bonds to a surface Si atom that is two bonds from its site", "bonds_to_form": ["H147–Si15", "P146–Si7"], "bonds_to_break": ["P146–H147"]}, "outcome": "Two saddles were found on the path.", "values": [{"quantity": "barrier", "definition": "The energy of saddle 1 less that of the surface before the step. It's the path's largest rise from a minimum to a later saddle. The path itself starts 0.18 eV above the latter, and no barrier between those two was calculated.", "eV": {"r²SCAN+rVV10": 0.95, "HSE06-D3(BJ)": 1.17, "rev-vdW-DF2": 1.21, "RPBE": 1.27}, "agreement": "The slab's 3 methods with dispersion span 0.26 eV, or 27% of r²SCAN+rVV10's value.", "zero_point_term_to_add_eV": {"r²SCAN+rVV10": -0.11}}, {"quantity": "reverse barrier", "definition": "The energy of saddle 1 less that of the path's end. It's the largest such rise on the way back from the path's end.", "eV": {"r²SCAN+rVV10": 1.38, "HSE06-D3(BJ)": 1.41, "rev-vdW-DF2": 1.26, "RPBE": 1.26}, "agreement": "The slab's 3 methods with dispersion span 0.15 eV, or 11% of r²SCAN+rVV10's value.", "zero_point_term_to_add_eV": {"r²SCAN+rVV10": -0.11}}, {"quantity": "reaction energy", "definition": "The energy of the path's end less that of the surface before the step. It's negative where the step releases energy. The product is the minimum in which this path ends, and may not be the lowest.", "eV": {"r²SCAN+rVV10": -0.43, "HSE06-D3(BJ)": -0.24, "rev-vdW-DF2": -0.04, "RPBE": 0.01}, "agreement": "The slab's 3 methods with dispersion agree on the sign, and span 0.39 eV, or 91% of r²SCAN+rVV10's value.", "zero_point_term_to_add_eV": {"r²SCAN+rVV10": 0.0}}, {"quantity": "reaction energy to the lowest product found", "definition": "The same equation's energy, to the lowest product of a separate search over sites and conformers, which was built by rule and relaxed by DFT. No path to that product was calculated. This case's series take this value. Its route or site, before it relaxed: the group's P atom bridges to a Si atom of the next dimer along the row, and what it loses takes that dimer's other atom. In it Si15 is bonded to Si27, P146, Si16 and Si31; Si16 is bonded to H147, Si28, Si32 and Si15; P146 is bonded to H148, Si15 and Si11; H147 is bonded to Si16. Its total moment in r²SCAN+rVV10 is 0.0 μB, unlike that of the path's end.", "eV": {"r²SCAN+rVV10": -0.63, "HSE06-D3(BJ)": -0.52, "rev-vdW-DF2": -0.53, "RPBE": -0.47}, "agreement": "The slab's 3 methods with dispersion agree on the sign, and span 0.11 eV, or 17% of r²SCAN+rVV10's value. RPBE, without dispersion, has the same sign as r²SCAN+rVV10."}], "rate_constants": {"about": "log₁₀ of rates in s⁻¹ over one saddle at one site, by harmonic transition-state theory. Each takes its method's energies, and r²SCAN+rVV10's quantum vibrations of the atoms that the zero-point terms cover, with those under 50 cm⁻¹ raised to that. The spread is that of the methods with dispersion. It isn't the whole error, since tunnelling, other paths, anharmonic motion and the other atoms' entropy are left out. None is given where a barrier is too low for the theory, or from a molecule that the method binds by under 3kT. They haven't been checked against measurements, and aren't rates of growth or etching.", "tables": [{"of": "From the surface before the step over saddle 1.", "rates": [{"celsius": 400, "log10_per_second": {"r²SCAN+rVV10": 6.2, "HSE06-D3(BJ)": 4.6, "rev-vdW-DF2": 4.2, "RPBE": 3.8}, "spread_in_decades": 2.0}, {"celsius": 600, "log10_per_second": {"r²SCAN+rVV10": 7.7, "HSE06-D3(BJ)": 6.5, "rev-vdW-DF2": 6.2, "RPBE": 5.9}, "spread_in_decades": 1.5}, {"celsius": 800, "log10_per_second": {"r²SCAN+rVV10": 8.7, "HSE06-D3(BJ)": 7.6, "rev-vdW-DF2": 7.4, "RPBE": 7.2}, "spread_in_decades": 1.3}, {"celsius": 1000, "log10_per_second": {"r²SCAN+rVV10": 9.3, "HSE06-D3(BJ)": 8.5, "rev-vdW-DF2": 8.3, "RPBE": 8.1}, "spread_in_decades": 1.0}]}, {"of": "Backwards from the path's end over saddle 1.", "rates": [{"celsius": 400, "log10_per_second": {"r²SCAN+rVV10": 4.0, "HSE06-D3(BJ)": 3.8, "rev-vdW-DF2": 5.0, "RPBE": 4.9}, "spread_in_decades": 1.2}, {"celsius": 600, "log10_per_second": {"r²SCAN+rVV10": 6.3, "HSE06-D3(BJ)": 6.2, "rev-vdW-DF2": 7.0, "RPBE": 7.0}, "spread_in_decades": 0.8}, {"celsius": 800, "log10_per_second": {"r²SCAN+rVV10": 7.8, "HSE06-D3(BJ)": 7.6, "rev-vdW-DF2": 8.3, "RPBE": 8.3}, "spread_in_decades": 0.7}, {"celsius": 1000, "log10_per_second": {"r²SCAN+rVV10": 8.7, "HSE06-D3(BJ)": 8.6, "rev-vdW-DF2": 9.2, "RPBE": 9.2}, "spread_in_decades": 0.6}]}]}, "notes": ["HSE06-D3(BJ)'s values are less sure, since the program warned of the surface before the step, saddle 1, saddle 2 and the path's end (dispersion reference change)."], "states": {"about": "All of these are r²SCAN+rVV10's, unless a key names another method. An atom's number is its place in the cell, and a bonded neighbour is any atom within about 1.3 times the sum of the covalent radii, which at a saddle can be a mere contact. Energies count from the surface before the step, with any arriving gas far away. An imaginary wavenumber is from DFT's curvature along a direction that the optimiser's model gave, so its size is a lower limit. Stiff vibrations are the harmonic ones above 1300 cm⁻¹, of the atoms around the reacting bonds alone. Bader's charges are left out where their basins were doubtful, and on a slab with covalent bonds between like atoms, where their signs can mislead. Löwdin's are on another scale, and are too positive by the electrons that their orbitals miss, as their mean shows. Atoms' moments are Hirshfeld's. A slab's gap and edges are those of the whole thin slab at its k-points, surface states and underside included, so they aren't the material's own. Those points omit Γ, so they can overstate even the slab's gap, and serve only to compare states. The dipole is the whole cell's, and is positive where its positive end is on top.", "in_order": [{"state": "the surface before the step", "is": "a minimum", "energy_eV": 0.0, "lengths_Å": {"H147–Si15": 3.4, "P146–Si7": 4.21, "P146–H147": 1.42}, "stiff_vibrations_per_cm": [2335, 2358], "bonded_neighbours_Å": {"Si7": "Si8 2.32, Si19 2.38, Si23 2.39", "Si15": "Si16 2.32, Si31 2.38, Si27 2.39", "P146": "H147 1.42, H148 1.43, Si11 2.27", "H147": "P146 1.42"}, "loewdin_charges_e": {"Si7": -0.13, "Si15": -0.14, "P146": 0.0, "H147": 0.05, "mean of all atoms": 0.04}, "gap_eV": {"r²SCAN+rVV10": 0.64, "HSE06-D3(BJ)": 1.02}, "band_edges_from_the_vacuum_eV": {"r²SCAN+rVV10": {"highest_filled": -5.34, "lowest_empty": -4.7}, "HSE06-D3(BJ)": {"highest_filled": -5.51, "lowest_empty": -4.49}}, "dipole_e_Å": -0.28}, {"state": "the path's start", "is": "a minimum", "energy_eV": 0.18, "lengths_Å": {"H147–Si15": 3.71, "P146–Si7": 4.41, "P146–H147": 1.42}}, {"state": "saddle 1", "is": "a saddle", "energy_eV": 0.95, "lengths_Å": {"H147–Si15": 1.7, "P146–Si7": 5.35, "P146–H147": 1.85}, "angles_deg": {"P146–H147–Si15": 145, "H147–P146–Si7": 133}, "imaginary_wavenumber_per_cm": 1089, "stiff_vibrations_per_cm": [2326], "bonded_neighbours_Å": {"Si7": "Si8 2.31, Si19 2.34, Si23 2.35", "Si15": "H147 1.70, Si27 2.34, Si16 2.37, Si31 2.37", "P146": "H148 1.43, Si11 2.27", "H147": "Si15 1.70"}, "loewdin_charges_e": {"Si7": 0.03, "Si15": 0.12, "P146": 0.01, "H147": -0.03, "mean of all atoms": 0.04}, "moments_muB": {"cell": 0.0, "Si16": -0.55, "Si7": -0.46, "Si8": 0.46, "P146": 0.43}, "gap_eV": {"r²SCAN+rVV10": 0.54, "HSE06-D3(BJ)": 0.89}, "dipole_e_Å": -0.22}, {"state": "intermediate 1", "is": "a minimum", "energy_eV": 0.3, "lengths_Å": {"H147–Si15": 1.49, "P146–Si7": 4.47, "P146–H147": 3.96}}, {"state": "saddle 2", "is": "a saddle", "energy_eV": 0.34, "lengths_Å": {"H147–Si15": 1.49, "P146–Si7": 3.61, "P146–H147": 4.79}, "angles_deg": {"P146–H147–Si15": 96, "H147–P146–Si7": 135}, "imaginary_wavenumber_per_cm": 54, "stiff_vibrations_per_cm": [2169, 2315], "bonded_neighbours_Å": {"Si7": "Si8 2.33, Si23 2.34, Si19 2.35", "Si15": "H147 1.49, Si31 2.36, Si27 2.36, Si16 2.39", "P146": "H148 1.43, Si11 2.25", "H147": "Si15 1.49"}, "loewdin_charges_e": {"Si7": 0.04, "Si15": 0.17, "P146": -0.03, "H147": -0.04, "mean of all atoms": 0.04}, "moments_muB": {"cell": 0.0, "P146": 0.67, "Si16": -0.59, "Si8": 0.5, "Si7": -0.41}, "gap_eV": {"r²SCAN+rVV10": 0.55, "HSE06-D3(BJ)": 0.9}, "dipole_e_Å": -0.25}, {"state": "the path's end", "is": "a minimum", "energy_eV": -0.43, "lengths_Å": {"H147–Si15": 1.49, "P146–Si7": 2.4, "P146–H147": 5.76}, "stiff_vibrations_per_cm": [2165, 2314], "bonded_neighbours_Å": {"Si7": "Si23 2.32, Si8 2.40, Si19 2.43, P146 2.40", "Si15": "H147 1.49, Si31 2.37, Si27 2.37, Si16 2.40", "P146": "H148 1.43, Si11 2.39, Si7 2.40", "H147": "Si15 1.49"}, "loewdin_charges_e": {"Si7": 0.13, "Si15": 0.16, "P146": -0.06, "H147": -0.04, "mean of all atoms": 0.04}, "moments_muB": {"cell": 2.0, "Si16": 0.57, "Si8": 0.55, "Si3": 0.46, "Si4": -0.39}, "gap_eV": {"r²SCAN+rVV10": 0.63, "HSE06-D3(BJ)": 0.98}, "dipole_e_Å": -0.17}]}, "structures": {"about": "Positions in Å of the reacting groups and the atoms that hold them, with the vacuum along +z. The slab is periodic in its plane, so two bonded atoms may be printed a cell apart. The minima and saddles are r²SCAN+rVV10's.", "the path's start": "Si7 8.48 3.86 14.90; Si8 10.79 3.81 14.86; Si11 8.37 7.69 15.03; Si15 8.48 11.51 14.89; Si16 10.79 11.56 14.85; Si19 7.78 1.94 13.78; Si23 7.80 5.79 13.77; Si27 7.80 9.58 13.76; Si31 7.78 13.43 13.78; P146 7.56 7.53 17.15; H147 7.77 8.91 17.44; H148 6.21 7.74 16.74", "saddle 1": "Si7 8.48 3.87 14.91; Si8 10.78 3.83 14.86; Si11 8.39 7.83 15.02; Si15 8.43 11.37 14.97; Si16 10.80 11.52 14.91; Si19 7.78 1.94 13.79; Si23 7.77 5.84 13.86; Si27 7.85 9.59 13.56; Si31 7.76 13.36 13.86; P146 7.70 8.74 16.99; H147 7.97 10.45 16.33; H148 6.35 8.84 16.55", "saddle 2": "Si7 8.45 3.94 14.93; Si8 10.78 3.84 14.88; Si11 8.38 7.63 15.00; Si15 8.43 11.52 15.02; Si16 10.82 11.55 14.93; Si19 7.77 1.98 13.82; Si23 7.82 5.80 13.65; Si27 7.78 9.60 13.82; Si31 7.78 13.42 13.77; P146 7.63 6.81 16.96; H147 7.89 11.56 16.41; H148 6.28 6.77 16.48", "the path's end": "Si7 8.39 4.16 14.97; Si8 10.78 3.92 14.94; Si11 8.38 7.39 14.95; Si15 8.37 11.49 15.05; Si16 10.77 11.51 14.98; Si19 7.74 2.06 13.94; Si23 7.88 5.77 13.38; Si27 7.75 9.50 13.92; Si31 7.76 13.42 13.82; P146 7.79 5.78 16.62; H147 7.87 11.54 16.46; H148 6.42 5.77 16.22"}, "notes_on_the_results": {"doubts": ["In at least one state a bare dimer is flat, with opposed spins, where the clean face's are buckled. ", "The program warned of the lowest product in HSE06-D3(BJ) (dispersion reference change).", "The total spin changes between saddle 2 and the path's end. The crossing between the spin states wasn't calculated, and may lie higher or slow the step.", "The program warned of the electronic state or energy of the path's start (changed order).", "The program warned of the electronic state or energy of saddle 1 (changed order).", "The program warned of the electronic state or energy of intermediate 1 (changed order).", "The program warned of the electronic state or energy of saddle 2 (changed order)."]}, "run_times": ["relaxations with the learned potential PET-MAD and D3(BJ) (148 atoms): 75 s on 8 vCPUs (Intel Xeon).", "r²SCAN+rVV10 relaxation in our DFT code, with the learned potential PET-MAD choosing the steps, 14 runs (148 atoms): 62 to 1,704 s each on 16 vCPUs (AMD EPYC, Intel Xeon).", "r²SCAN+rVV10 single point in our DFT code, with a search for lower electronic states, 23 runs (148 atoms): 129 to 1,187 s each on 16 vCPUs (AMD EPYC, Intel Xeon).", "search for the step's paths with the learned potential PET-MAD and D3(BJ) (148 atoms): 2,587 s on 16 vCPUs (Intel Xeon).", "r²SCAN+rVV10 search for saddles and their ends in our DFT code, with the learned potential PET-MAD choosing the steps, 2 runs (148 atoms): 975 to 5,694 s each on 16 vCPUs (AMD EPYC).", "rev-vdW-DF2 single point in our DFT code, with a search for lower electronic states, 2 runs (148 atoms): 84 to 101 s each on 16 vCPUs (AMD EPYC, Intel Xeon).", "RPBE single point in our DFT code, with a search for lower electronic states, 2 runs (148 atoms): 68 to 94 s each on 16 vCPUs (AMD EPYC, Intel Xeon).", "HSE06-D3(BJ) single point in our DFT code, with a search for lower electronic states (148 atoms): 22 s on one H200.", "rev-vdW-DF2 single points on 3 structures in our DFT code, with a search for lower electronic states (148 atoms): 1,215 s on 16 vCPUs (AMD EPYC).", "RPBE single points on 3 structures in our DFT code, with a search for lower electronic states (148 atoms): 897 s on 16 vCPUs (AMD EPYC).", "HSE06-D3(BJ) single points on 3 structures in our DFT code, with a search for lower electronic states (148 atoms): 81 s on one H200.", "r²SCAN+rVV10 force constants by finite differences in our DFT code, 4 runs (148 atoms): 878 to 4,246 s each on 16 vCPUs (AMD EPYC).", "search for the lowest product with the learned potential PET-MAD and D3(BJ) (148 atoms): 503 s on 16 vCPUs (AMD EPYC).", "HSE06-D3(BJ) single point in our DFT code, with a search for lower electronic states (148 atoms): 729 s on 16 vCPUs (AMD EPYC)."]}